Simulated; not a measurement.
{"formula": "La4Ni3Si", "space_group": "Pmm2", "property": "electric field gradients and quadrupole couplings", "method": {"name": "r²SCAN", "program": "our DFT code", "known_error": "In our tests on 74 crystals, 83 quadrupole couplings of various elements lay typically 10% from the measured ones, and within 25% four times in five, though small ones can be far off."}, "notes": ["The gradients are for atoms at rest. Vzz is the tensor's principal value of largest size. A coupling is the size of eQVzz/h, for the isotope's tabulated quadrupole moment Q (Stone, IAEA, INDC(NDS)-0833, 2021). A site's number counts its element's sites in the structure's order."], "caution": "Some of these results are doubtful; see the notes after them.", "values": {"sites": {"La1": {"Vzz_1e21_V_per_m2": 10.6, "asymmetry": 0.05, "Vzz_axis": "along c (towards a neighbouring Ni)", "isotope": "139La", "quadrupole_coupling_size_MHz": 52.6, "highest_NQR_line_MHz": 11.3}, "La2": {"Vzz_1e21_V_per_m2": -6.51, "asymmetry": 0.32, "Vzz_axis": "along a", "isotope": "139La", "quadrupole_coupling_size_MHz": 32.4, "highest_NQR_line_MHz": 6.88}, "La3": {"Vzz_1e21_V_per_m2": -8.47, "asymmetry": 0.45, "Vzz_axis": "along a", "isotope": "139La", "quadrupole_coupling_size_MHz": 42.2, "highest_NQR_line_MHz": 8.85}, "La4": {"Vzz_1e21_V_per_m2": -2.47, "asymmetry": 0.84, "Vzz_axis": "along a", "isotope": "139La", "quadrupole_coupling_size_MHz": 12.3, "highest_NQR_line_MHz": 2.44}, "Ni1": {"Vzz_1e21_V_per_m2": -4.2, "asymmetry": 0.03, "isotope": "61Ni", "quadrupole_coupling_size_MHz": 16.4, "highest_NQR_line_MHz": 8.22}, "Ni2": {"Vzz_1e21_V_per_m2": -6.54, "asymmetry": 0.84, "isotope": "61Ni", "quadrupole_coupling_size_MHz": 25.6, "highest_NQR_line_MHz": 14.2}, "Ni3": {"Vzz_1e21_V_per_m2": 5.92, "asymmetry": 0.81, "isotope": "61Ni", "quadrupole_coupling_size_MHz": 23.2, "highest_NQR_line_MHz": 12.8}, "Si": {"Vzz_1e21_V_per_m2": 0.62, "asymmetry": 0.35}}}, "structure": {"cell": {"a": 4.443, "b": 4.346, "c": 9.65}, "sites": [["La", "1a", 0, 0, 0], ["La", "1b", 0, 0.5, 0.3129], ["La", "1c", 0.5, 0, 0.4855], ["La", "1d", 0.5, 0.5, 0.7787], ["Ni", "1a", 0, 0, 0.691], ["Ni", "1b", 0, 0.5, 0.591], ["Ni", "1c", 0.5, 0, 0.2007], ["Si", "1d", 0.5, 0.5, 0.0992]], "relaxed_in": "r²SCAN", "starting_structure": "a calculated one from the Alexandria database"}, "ground_state": {"method": "r²SCAN", "program": "our DFT code", "energy_above_hull_meV_per_atom": 34, "magnetic_order": "none"}, "notes_on_the_results": {"notes": ["The gradient at Ni1, Ni2 and Ni3 is less sure than the known error says. In our repeats of gradients over 0.3 × 10²¹ V/m² that passed our other checks, our DFT code's and VASP's sizes differed by over a quarter at 17 of 48 sites of Ni and 12 of 44 of Ir, against 4% of all others.", "At Ni1, Ni2, Ni3 and Si, a coarser mesh of k-points may change the gradient by up to a quarter, or by 0.04 × 10²¹ V/m² where it is small.", "Where the asymmetry is near 1, Vzz's sign and axis say little."]}, "run_times": {"this_property": ["Our DFT code, r²SCAN single point with electric field gradients, 2 runs (8 atoms): 27 s (990 k-points) and 51 s (2,028 k-points) on 16 vCPUs (AMD EPYC)."]}}